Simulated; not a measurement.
{"formula": "MnPdAsO6", "space_group": "C2/c", "property": "orbital make-up of the electronic states", "method": {"name": "r²SCAN+U (U = 1.7 eV on Mn), with Löwdin's projections of the states", "program": "our DFT code", "known_error": "In our tests on eleven compounds of Cr to Ni, VASP's U, which acts on other orbitals than our DFT code's, gave the d states 1 to 9 points more of the valence edge, in one made the lowest empty state another band's, and moved the d states' centre up by up to 0.4 eV and the anion's p down by up to 0.6 in the five where those were compared, while another choice of orbitals often changes a share by 10 to 60% of itself."}, "notes": ["Our DFT code projects the states on free atoms' orbitals, made orthogonal by Löwdin's method, and our own script averages over energy, so counts and shares are approximate.", "A shell's centre is the mean energy of the middle 80% of its filled states, over all its element's atoms, and its marks are the means around their 10% and 90% points. Its count includes its share of the bonds, so a formally empty shell has one too.", "What a shell has below the lowest energy that is counted, as in the 2s bands of N, O and F, is left out, so its count can be short.", "Energies are from the valence-band top, and states are counted down to −12 eV, or −17 for As 4s. A shell may have gaps between its marks, so its centre is a mean and needn't be a level. Weight in a distant band can pull a mark far out, and the centre too.", "The U lowers the filled states of the shell that it acts on and raises the empty ones, so these figures depend on its size.", "The shares of the highest filled and the lowest empty state are means over any states that are degenerate with them. Those within 0.3 eV can differ, since a flatter band nearby can outweigh that state.", "The rest of the states lies in shells that aren't named, such as most elements' outer s, or in no orbital, as between the atoms. Most metals' empty p shells aren't projected on, so their neighbours' counts and shares take in part of that weight.", "The remaining notes are on the crystal's structure and ground state.", "In our tests on oxides, the gap in r²SCAN with a U missed measured ones by 0.5 eV on average, and was about as often too wide as too narrow.", "r²SCAN+U can choose the wrong magnetic order, or give one to a crystal that really has none.", "With a U, an order of the d orbitals can distort a crystal far more than it really does."], "caution": "The crystal's structure or ground state is in some doubt; see the notes after the results.", "values": {"filled_shells": {"Mn 3d": {"electrons_per_atom": 4.9, "centre_eV": -3.89, "lower_mark_eV": -6.1, "upper_mark_eV": -1.3}, "Pd 4d": {"electrons_per_atom": 7.8, "centre_eV": -4.19, "lower_mark_eV": -7.1, "upper_mark_eV": -1.1}, "As 4s": {"electrons_per_atom": 0.7, "centre_eV": -9.85, "lower_mark_eV": -10.4, "upper_mark_eV": -5.2}, "As 4p": {"electrons_per_atom": 1.1, "centre_eV": -6.31, "lower_mark_eV": -7.5, "upper_mark_eV": -3.2}, "O 2p": {"electrons_per_atom": 4.9, "centre_eV": -3.6, "lower_mark_eV": -7.1, "upper_mark_eV": -0.8}}, "shares_within_0.3_eV_of_the_valence_band_top_percent": {"O 2p": 72, "Pd 4d": 15, "Mn 3d": 10, "the rest": 2}, "shares_within_0.3_eV_of_the_conduction_band_bottom_percent": {"Mn 3d": 45, "O 2p": 35, "Pd 4d": 10, "As 4p": 2, "As 4s": 1, "the rest": 8}, "shares_of_the_highest_filled_state_percent": {"O 2p": 57, "Mn 3d": 33, "Pd 4d": 6, "the rest": 4}, "shares_of_the_lowest_empty_state_percent": {"Mn 3d": 47, "O 2p": 31, "Pd 4d": 10, "As 4p": 3, "the rest": 8}, "other_spins_edge_below_the_valence_band_top_eV": 0.23, "other_spins_edge_above_the_conduction_band_bottom_eV": 1.27, "top_and_bottom_have_opposite_spins": false}, "structure": {"cell": {"a": 4.851, "b": 8.623, "c": 8.713, "beta": 92.65}, "sites": [["Mn", "4a", 0, 0, 0], ["Pd", "4e", 0, 0.3437, 0.25], ["As", "4e", 0, 0.6777, 0.25], ["O", "8f", 0.1606, 0.4809, 0.871], ["O", "8f", 0.165, 0.1705, 0.8709], ["O", "8f", 0.2004, 0.179, 0.3646]], "relaxed_in": "r²SCAN+U (U = 1.7 eV on Mn)", "starting_structure": "a calculated one from the Alexandria database"}, "ground_state": {"method": "r²SCAN+U", "program": "our DFT code", "energy_above_hull_meV_per_atom": 46, "magnetic_order": "ferromagnetic"}, "notes_on_the_results": {"notes": ["The remaining notes are on the crystal's structure and ground state.", "The crystal's relaxation began in space group P-31c with 18 atoms in the primitive cell, and didn't keep that symmetry.", "The electrons with a U may settle in several states, and this is the lowest that a search found in this cell."]}, "run_times": {"this_property": ["Our DFT code, r²SCAN+U single point with density of states (18 atoms, 196 k-points, 1,183-point k-mesh for the density of states, spin-polarised): 85 s on 16 vCPUs (AMD EPYC)."]}}